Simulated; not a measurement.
{"molecule": "BCl3(thf)", "what": "The cross section and rate for the ionisation of trichloro(tetrahydrofuran)boron by electrons, with its polarisability, in the gas", "formula": "C4H8BCl3O", "ligands": {"thf": "tetrahydrofuran"}, "about": "Each species is calculated as one molecule in vacuum, in its lowest form found. Molecules are chosen to fill series, and some have never been made.", "series": ["The ions of MCl3(thf), in the gas", "The ions of B(thf)X3, in the gas", "The ions of BCl3L (L neutral), in the gas"], "method": {"structure": "The lowest form found of the neutral, a singlet, from starts that the learned potential OrbMol-v2 proposed. It was relaxed in ωB97X-D3(BJ), in PySCF.", "cross_section": "The binary-encounter-Bethe (BEB) model of Kim and Rudd (Phys. Rev. A 50, 3954), a formula with no fitted constant, on the binding and kinetic energies of Hartree–Fock orbitals from PySCF 2.15.1. Those are in def2-TZVP. The level with the largest share (94%) of the orbital that ωB97X-D3(BJ)'s ion lacks is moved to ωB97M-V's vertical ionisation energy, as is any that lies above that, and the others keep Hartree–Fock's energies, which are often too deep. The rates depend strongly on those levels, so they're rougher than the peak. It's the total over all the ions that a collision gives, but leaves out excitation followed by autoionisation. Orbitals of like energies are listed together. Atoms beyond Ne have that basis uncontracted, and SBKJC core potentials, after Huo and Kim (Chem. Phys. Lett. 319, 576). Ionisation from those cores is left out.", "on_G₀W₀'s_levels": "The same sum, on ωB97X-D3(BJ)'s orbitals in that basis, with their binding energies from PySCF's G₀W₀ (density-fitted, by analytic continuation), and with no level moved. Each estimates a band of the photoelectron spectrum, without spin–orbit coupling, though beyond about 20 eV a real band often breaks up into satellites. Levels that DFT puts deeper than 40 eV only keep DFT's energies, and are marked so. A level's make-up is Löwdin's, in the free atoms' orbitals.", "dipole_and_polarisability": "ωB97M-V without its VV10 term, in PySCF, with all electrons in x2c-TZVPPall and diffuse functions. The polarisability is the electronic part alone, from the dipole in small static fields."}, "checks_against_measurements": ["On 13 measured peak cross sections of main-group molecules (etchants, CO2 and halides of Si, Ga, Ge and Sn), BEB on Hartree–Fock's levels is off by a mean of 1.54 Å² (20.6%), and it misses the limits that were set beforehand (20% in values, 50% in their differences, and 85% of those with the right sign). Its mean signed error is -9.8%, and its largest is 3.71 Å². Its differences between related molecules are 38% off, and 10 of the 11 that are clearly not zero have the right sign. On those 13, BEB on G₀W₀'s levels is off by 22.7%, and misses the limits too. On 7 more (alcohols, oxides of nitrogen and C2H2), which are too few to judge, the two are off by 12.5% and 20.6%, or 16.1% and 19.5% with a rough value for SiMe4.", "The rates, and the cross sections away from the peak, aren't checked.", "On 240 measured photoelectron bands up to 20 eV, of 50 small closed-shell molecules with no metal (matched in order), G₀W₀ is off by a mean of 0.24 eV (1.6%) and at most 1.0 eV, which passes the limit of 3% that was set beforehand. On 58 measured first bands of closed shells, many with heavy atoms, G₀W₀ is off by a mean of 0.15 eV (1.3%) and at most 0.5 eV, which passes the limit of 3% that was set beforehand. Radicals' aren't checked.", "On 16 measured polarisabilities (of hydrides, halides, three metallocenes and OsO4), ωB97M-V is off by a mean of 0.31 Å³ (3.6%), which passes the limit of 6% that was set beforehand, as do its trends. It had no case like this one, so this counts as unchecked."], "vertical_ionisation_energy_eV": {"ωB97M-V": 10.21, "PBE0-D3(BJ)": 9.82, "r²SCAN-D4": 9.59, "B2GP-PLYP-D3(BJ)": 10.24, "CCSD(T)": 10.36}, "Hartree–Fock_orbitals_[binding_eV,kinetic_eV,electrons]": [[11.1, 25.5, 2, "moved to the ionisation energy"], [11.5, 25.2, 4], [12.2, 24.8, 4], [12.5, 27.4, 2], [13.7, 43.4, 2], [14.1, 30.2, 2], [14.6, 31.8, 4], [14.8, 27.5, 2], [15.1, 31.1, 2], [16.1, 35.8, 2], [17.0, 36.2, 2], [17.5, 30.0, 4], [18.3, 40.0, 2], [20.4, 34.9, 2], [21.4, 38.1, 2], [23.4, 37.6, 2], [24.0, 42.0, 2], [28.4, 32.0, 2], [28.8, 15.3, 2], [29.1, 23.5, 2], [30.0, 26.5, 2], [30.8, 29.2, 2], [40.1, 67.1, 2], [210.5, 297.0, 2], [307.5, 436.0, 8], [562.4, 794.4, 2]], "BEB_cross_section_Å²": {"12 eV": 0.366, "15 eV": 2.35, "20 eV": 6.96, "30 eV": 13.9, "50 eV": 20.1, "70 eV": 21.5, "100 eV": 21.0, "200 eV": 16.7, "500 eV": 9.8, "1000 eV": 5.94}, "its_peak": {"eV": 76, "Å²": 21.6}, "BEB_rate_coefficient_for_Maxwellian_electrons_m³_per_s": {"kT = 2 eV": {"value": 3.4e-16, "with_the_methods'_highest_and_lowest_ionisation_energies": [3.3e-16, 4e-16]}, "kT = 3 eV": {"value": 3.3e-15, "with_the_methods'_highest_and_lowest_ionisation_energies": [3.2e-15, 3.6e-15]}, "kT = 5 eV": {"value": 2.4e-14, "with_the_methods'_highest_and_lowest_ionisation_energies": [2.4e-14, 2.5e-14]}, "kT = 10 eV": {"value": 1.4e-13, "with_the_methods'_highest_and_lowest_ionisation_energies": [1.4e-13, 1.4e-13]}}, "on_G₀W₀'s_levels": {"G₀W₀_levels_[binding_eV,kinetic_eV,electrons,make-up]": [[10.4, 25.8, 2, "100% Cl 3p"], [10.8, 25.6, 4, "98% Cl 3p"], [11.4, 27.9, 2, "90% Cl 3p"], [11.5, 24.2, 2, "97% Cl 3p"], [11.7, 29.0, 2, "83% Cl 3p"], [12.3, 46.4, 2, "39% O 2p, 23% Cl 3p"], [13.3, 30.6, 2, "47% C 2p, 39% H 1s"], [13.6, 32.1, 4, "47% C 2p, 28% Cl 3p"], [14.0, 29.7, 4, "40% C 2p, 34% Cl 3p"], [14.9, 36.5, 2, "28% Cl 3p, 28% C 2p"], [15.7, 35.5, 2, "40% C 2p, 22% H 1s"], [16.3, 30.8, 4, "48% C 2p, 22% H 1s"], [16.8, 40.1, 2, "35% C 2p, 27% O 2p"], [18.5, 32.0, 2, "52% C 2p, 23% O 2p"], [19.4, 37.6, 2, "31% O 2p, 29% C 2p"], [21.1, 39.0, 2, "31% C 2p, 28% C 2s"], [21.4, 43.3, 2, "32% C 2s, 23% H 1s"], [24.3, 15.5, 2, "80% Cl 3s"], [24.4, 28.8, 2, "44% Cl 3s, 27% C 2s"], [25.0, 28.3, 2, "36% Cl 3s, 25% C 2s"], [25.6, 27.9, 2, "44% Cl 3s, 23% C 2s"], [26.4, 29.7, 2, "31% C 2s, 27% Cl 3s"], [34.2, 66.9, 2, "60% O 2s"], [189.7, 296.7, 2, "100% B 1s", "DFT's"], [281.4, 435.5, 8, "99% C 1s", "DFT's"], [525.9, 793.8, 2, "100% O 1s", "DFT's"]], "BEB_cross_section_Å²": {"12 eV": 0.644, "15 eV": 3.29, "20 eV": 8.67, "30 eV": 16.6, "50 eV": 23.1, "70 eV": 24.4, "100 eV": 23.6, "200 eV": 18.6, "500 eV": 10.8, "1000 eV": 6.51}, "its_peak": {"eV": 72, "Å²": 24.4}, "BEB_rate_coefficient_for_Maxwellian_electrons_m³_per_s": {"kT = 2 eV": 4.7e-16, "kT = 3 eV": 4.3e-15, "kT = 5 eV": 3.1e-14, "kT = 10 eV": 1.7e-13}, "agreement": "Its first level, at 10.45 eV, is 2% above ωB97M-V's vertical ionisation energy. Its peak is 13% above that on Hartree–Fock's levels, and its rate at kT = 3 eV is 31% above theirs."}, "in_ωB97M-V": {"dipole_moment_D": 7.17, "mean_polarisability_Å³": 15.7}, "atoms_in_ωB97X-D3(BJ)_Å": "B 0.000 0.000 0.000; Cl -1.797 -0.026 0.264; Cl 0.946 -0.043 1.575; Cl 0.566 -1.248 -1.195; C 2.047 3.009 -0.503; C 0.688 3.711 -0.496; C -0.251 2.607 -0.049; O 0.326 1.397 -0.661; C 1.722 1.642 -1.078; H 2.430 2.903 0.524; H 2.804 3.532 -1.105; H 0.647 4.572 0.187; H 0.422 4.060 -1.506; H -0.245 2.455 1.039; H -1.280 2.684 -0.414; H 1.719 1.613 -2.176; H 2.334 0.824 -0.683", "run_times": ["ωB97X-D3(BJ) relaxations of a neutral species, with its vibrations, and its single points in four functionals and with spin–orbit coupling, and its ions at that structure, its Hartree–Fock orbitals and its dipole in small fields, in PySCF (17 atoms): 952 s on 8 vCPUs (AMD EPYC).", "ωB97X-D3(BJ) single points of a neutral and its cation, with the neutral's Hartree–Fock orbitals and G0W0 levels, in PySCF (17 atoms): 222 s on 8 vCPUs (AMD EPYC)."]}